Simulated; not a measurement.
{"formula": "Pt4AuZn", "space_group": "P4/mmm", "property": "Bader charges", "method": {"name": "r²SCAN, with Bader's analysis of the density", "program": "our DFT code", "known_error": "In our tests on over 100 crystals, our DFT code's and VASP's mean charges of an element differed by 0.01 e in the median, and by about 0.3 e at most, in perchlorates, where our DFT code's match a calculation with all the electrons."}, "notes": ["Sites are numbered by element in the order of the structure's list, and are given only where an element's atoms differ by 0.05 e or more.", "A Bader charge is not an oxidation state: in a salt it's usually smaller, and in an alloy it also counts how the atoms share the space.", "Our own script averages the atoms' charges, and gives any maximum of the density on a bond between two like atoms of a non-metal or metalloid to those atoms.", "Electrons between the atoms, as in an electride, count as an atom's unless the density has a maximum there.", "The values leave out spin–orbit coupling."], "values": {"mean_charges_e": {"Pt": -0.18, "Au": 0.05, "Zn": 0.68}, "charges_of_unlike_sites_e": {"Pt1": -0.32, "Pt2": -0.05}, "mean_basin_volumes_Å3": {"Pt": 16.4, "Au": 16.1, "Zn": 9.9}}, "structure": {"cell": {"a": 2.791, "c": 11.758}, "sites": [["Pt", "2g", 0, 0, 0.3488], ["Pt", "2h", 0.5, 0.5, 0.1779], ["Au", "1a", 0, 0, 0], ["Zn", "1d", 0.5, 0.5, 0.5]], "relaxed_in": "r²SCAN", "starting_structure": "a calculated one from the Alexandria database"}, "ground_state": {"method": "r²SCAN", "program": "our DFT code", "energy_above_hull_meV_per_atom": 65, "magnetic_order": "none"}, "run_times": {"this_property": ["Our DFT code, r²SCAN single point with Bader charges (6 atoms, 972 k-points): 32 s on 4 vCPUs (AMD EPYC)."]}}